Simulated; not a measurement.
{"formula": "NaCuHfS3", "space_group": "P2_1/m", "property": "relaxed structure and formation energy", "method": {"name": "r²SCAN", "program": "dft", "known_error": "On compounds other than oxides and halides in our tests, it missed measured formation enthalpies by 0.06 eV per atom and volumes by 1.6% on average. Its competing phases and elements may have used any of our builds. Put on one zero, their energies agreed within 0.13 meV per atom in nine of ten, but about one magnetic run in fifty ended in another state."}, "notes": ["A learned potential took the relaxation's first steps, and DFT finished it. No distortion of lower symmetry was looked for, except any that an order of spins or orbitals brings, so the crystal may be unstable against one.", "The values with spin–orbit coupling rest on a further run, with no atom moved. All the others leave it out.", "The hull is built from a list of measured and predicted phases of these elements, in the same method. Most of those were relaxed by a learned potential and then loosely by DFT, which in a few left the potential's cell as it was.", "In our tests the cohesive energies of 22 transition metals missed by 0.4 eV per atom on average, and a compound carries its elements' errors in proportion.", "A label such as S1 counts that element's sites, in the structure's order.", "The formation energy is relative to bcc Na, fcc Cu, hcp Hf and orthorhombic S₈.", "r²SCAN puts Cu's and Ag's filled d levels too high, so such a compound's gap is typically 0.6 to 1.1 eV too narrow, and can close."], "caution": "Some of these results are doubtful; see the notes after them.", "structure": {"cell": {"a": 7.603, "b": 3.689, "c": 8.88, "beta": 106.89}, "sites": [["Na", "2e", 0.2314, 0.25, 0.2751], ["Cu", "2e", 0.0833, 0.25, 0.5954], ["Hf", "2e", 0.6876, 0.25, 0.1681], ["S", "2e", 0.0931, 0.25, 0.8547], ["S", "2e", 0.559, 0.25, 0.8568], ["S", "2e", 0.7565, 0.25, 0.4598]], "relaxed_in": "r²SCAN", "before_relaxation": {"source": "a calculated one from the Alexandria database", "space_group": "P2_1/m", "cell": {"a": 7.713, "b": 3.699, "c": 8.893, "beta": 107.19}, "sites": [["Na", "2e", 0.2267, 0.25, 0.2697], ["Cu", "2e", 0.0848, 0.25, 0.5972], ["Hf", "2e", 0.6862, 0.25, 0.1685], ["S", "2e", 0.0982, 0.25, 0.8584], ["S", "2e", 0.557, 0.25, 0.8559], ["S", "2e", 0.7579, 0.25, 0.4612]]}}, "values": {"formation_energy_eV_per_atom": -1.402, "energy_above_hull_meV_per_atom": 0, "cohesive_energy_eV_per_atom": 4.77, "band_gap_eV": 0.62, "gap_is_direct": false, "least_direct_gap_eV": 0.66, "density_g_per_cm3": 5.03, "volume_Å3_per_atom": 19.86, "magnetic_order": "none", "formation_energy_with_spin_orbit_eV_per_atom": -1.4, "band_gap_with_spin_orbit_eV": 0.62, "least_direct_gap_with_spin_orbit_eV": 0.67, "dimensions_of_bonding": 3, "is_polar": false, "nearest_neighbours_Å": {"Cu–S": 2.28, "Hf–S": 2.49, "Na–S": 2.9}, "neighbours": {"Na": "7 S (6 at 2.90 to 3.03 and 1 at 3.57 Å) and 3 Cu (1 at 3.35 and 2 at 3.47 Å) [1 more S at 3.85 Å]", "Cu": "4 S (1 at 2.28, 2 at 2.34 and 1 at 2.43 Å), 2 Cu at 2.57 Å and 2 Hf at 2.95 Å [CuS₄ tetrahedron, angles 103 to 115°]", "Hf": "6 S at 2.49 to 2.65 Å and 2 Cu at 2.95 Å [HfS₆ octahedron, angles 83 to 98°]", "S1": "1 Cu at 2.28 Å, 2 Hf at 2.53 Å and 3 Na (2 at 3.03 and 1 at 3.57 Å)", "S2": "3 Hf (2 at 2.59 and 1 at 2.65 Å) and 2 Na at 2.90 Å", "S3": "3 Cu (2 at 2.34 and 1 at 2.43 Å), 1 Hf at 2.49 Å and 2 Na at 2.97 Å"}, "shortest_distances_of_other_pairs_Å": {"Na–Na": 3.69, "Hf–Hf": 3.69, "Na–Hf": 3.85}, "lowest_mixture_of_other_formulas": [{"formula": "NaCuHf2S5", "space_group": "Cmcm", "share_of_atoms": 0.5, "formation_energy_eV_per_atom": -1.548, "structure_is_by_analogy": true}, {"formula": "Na2HfS3", "space_group": "C2/m", "share_of_atoms": 0.333, "formation_energy_eV_per_atom": -1.72, "structure_is_by_analogy": true}, {"formula": "Cu3S2", "space_group": "P-42_1m", "share_of_atoms": 0.139, "formation_energy_eV_per_atom": -0.267, "structure_is_by_analogy": true}, {"formula": "Cu", "share_of_atoms": 0.028}], "energy_above_that_mixture_meV_per_atom": -18}, "measured": ["Measured on NaHfCuS3 (Pnma): band gap 1.5 eV (powder, diffuse reflectance)."], "notes_on_the_results": {"notes": ["With a gap as narrow as this crystal's, r²SCAN can put the wrong valley lowest, as it does in Ge.", "Through its 7 S, Na shares faces with 2 Na, edges with 2 Na, 3 Cu and 4 Hf, and corners with 3 Cu and 6 Hf. Through its 4 S, Cu shares edges with 3 Na, 2 Cu and 2 Hf, and corners with 3 Na, 2 Cu (Cu–S–Cu 104°) and 1 Hf. Through its 6 S, Hf shares edges with 4 Na, 2 Cu and 4 Hf, and corners with 6 Na and 1 Cu.", "Another structure of this formula, one built by analogy with a form of NaCuHfSe₃, in space group Pnma, lies 3 meV per atom below the crystal, which counts as a tie, and has nearly the same volume.", "No moments survive from a start with parallel spins.", "The band gap is indirect, from Γ to the zone-boundary point k = (0, 0, 0.5). The least direct gap lies at Γ. Here k is in the reciprocal axes of the conventional cell."]}, "run_times": {"relaxation_and_ground_state": ["The learned potential PET-MAD, first guess at the structure, which DFT may not use (12 atoms): 19 s on 4 vCPUs (Intel Xeon).", "r²SCAN single point, 3 runs (12 atoms): from 11 s (36 k-points, spin-polarised) to 19 s (192 k-points) on 4 vCPUs, summing to 45 s.", "r²SCAN relaxation (12 atoms, 80 k-points, 8 steps): 24 s on 4 vCPUs (AMD EPYC).", "r²SCAN single point with band energies (12 atoms, 100 k-points, bands at 165 k-points): 27 s on 16 vCPUs (Intel Xeon).", "r²SCAN single point with band energies (12 atoms, 100 k-points, bands at 21 k-points): 45 s on 4 vCPUs (Intel Xeon).", "r²SCAN single point (12 atoms, 48 k-points): 9 s on 4 vCPUs (Intel Xeon).", "r²SCAN+SOC single point with band energies (12 atoms, 48 k-points, bands at 14 k-points): 31 s on 16 vCPUs (Intel Xeon).", "Together these used 25 vCPU-minutes."]}}